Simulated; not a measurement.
{"formula": "NH6PO4", "space_group": "I-42d", "property": "spin–orbit splittings at the band edges", "method": {"name": "r²SCAN with spin–orbit coupling", "program": "dft", "known_error": "In our tests on 11 semiconductors with no atom heavier than tellurium, r²SCAN's split-off energies were typically 5% under the measured ones (in Carrier and Wei, arXiv:cond-mat/0403409), while its gaps are usually too narrow, and its spin splittings have had only one test against measurement (Sakano et al., arXiv:1205.3005)."}, "notes": ["The bands, and so the gap, were made self-consistent with spin–orbit coupling, with no atom moved.", "Coordinates of k are in the reciprocal axes of the conventional cell.", "The remaining notes are on the crystal's structure and ground state.", "The gap in r²SCAN is typically 20 to 30% too narrow, by our tests."], "structure": {"cell": {"a": 7.371, "c": 7.633}, "sites": [["N", "4a", 0, 0, 0], ["H", "8d", 0.3551, 0.25, 0.125], ["H", "16e", -0.1136, 0.5185, 0.1736], ["P", "4b", 0, 0, 0.5], ["O", "16e", 0.0881, 0.6493, 0.8632]], "relaxed_in": "r²SCAN", "starting_structure": "a calculated one from the Materials Project"}, "values": {"r²SCAN_gap_without_the_coupling_eV": 6.22, "r²SCAN_gap_with_the_coupling_eV": 6.22, "valence_top_at": "near k = (0.35, 0.33, 0.02)", "conduction_bottom_at": "Γ", "valence_spin_splitting_meV": 11, "conduction_spin_splitting_meV": 0, "conduction_spin_splitting_coefficient_α_eV_Å": "under 0.05"}, "measured": ["Measured: optical gap 6.8 eV (approximate one-photon absorption edge)."], "ground_state": {"method": "r²SCAN", "program": "dft", "energy_above_hull_meV_per_atom": 6, "magnetic_order": "none"}, "notes_on_the_results": {"notes": ["Without the coupling, neither edge is a threefold level that lies clear of the other bands, so no split-off energy is given.", "Spins at the valence edge: the band's two branches lie 11 meV apart. The edge lies 0.189 Å⁻¹ from the zone-boundary point k = (0.5, 0.5, 0), where time reversal makes them meet, and 23 meV higher than the band there. That is more than the splitting, so the edge has been moved by something else, and no linear coefficient describes it. Close to that point the band's branches part by 2αk, with α of 0.22 eV Å along [1 1 0] and next to nothing across it, which doesn't count as the edge's.", "Spins at the conduction edge: the band's two branches lie within 1 meV of each other. Near Γ they have no splitting that is linear in k, or one with a coefficient under 0.05 eV Å.", "The remaining notes are on the crystal's structure and ground state.", "The crystal lies 6 meV per atom above another structure of this formula, one from the Materials Project in space group Fdd2, made of separate H₂PO₄ and NH₄ groups."]}, "run_times": {"this_property": ["r²SCAN+SOC single point with band energies (24 atoms, 45 k-points, with a search for the band edges over many further k-points): 26 s on 16 vCPUs (AMD EPYC)."]}}